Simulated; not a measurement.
{"formula": "Fe", "space_group": "P6_3/mmc", "property": "plasma frequency and Fermi velocity", "method": {"name": "r²SCAN", "program": "The DFT code and BoltzTraP2 26.3.1", "known_error": "In our tests on 28 metals, its plasma frequencies missed the measured ones by 13% in the median and were mostly too high, most of all in the magnets Fe and FeSn, at 1.7 and 2.6 times the measured."}, "notes": ["BoltzTraP2 interpolated the bands from 560 irreducible k-points. The sums over the Fermi surface are at 300 K, without spin–orbit coupling. The plasma frequency is Drude's, unscreened. All electrons are taken to have one mean free path λ, which isn't calculated. Correlations that make electrons heavier are left out.", "These are the figures of the magnetic order that is given, and can change much with that order.", "The remaining notes are on the crystal's structure and ground state.", "r²SCAN can give a metal moments that are too large, or that the real one lacks, and can choose the wrong order."], "caution": "The crystal's structure or ground state is in some doubt; see the notes after the results.", "structure": {"cell": {"a": 2.531, "c": 4.39}, "sites": [["Fe", "2c", "1/3", "2/3", 0.25]], "relaxed_in": "r²SCAN", "starting_structure": "a calculated one from the Materials Project"}, "values": {"plasma_frequency_eV": 6.87, "rms_fermi_velocity_1e5_m_per_s": 4.65, "resistivity_times_mean_free_path_1e-16_ohm_m2": 6.38, "lowest_plasma_frequency_eV": 6.86, "highest_plasma_frequency_eV": 6.9, "resistivity_times_mean_free_path_along_best_axis_1e-16_ohm_m2": 5.39, "resistivity_times_mean_free_path_along_worst_axis_1e-16_ohm_m2": 7.02, "spin_polarisation_of_current_percent": 47}, "measured": ["Measured on Fe (Im-3m): plasma energy 4.09 eV (by Drude fit to optical constants).", "Measured on Fe (Im-3m): plasma energy 4.1 eV."], "ground_state": {"method": "r²SCAN", "program": "dft", "energy_above_hull_meV_per_atom": 168, "magnetic_order": "ferromagnetic"}, "notes_on_the_results": {"notes": ["The plasma frequency is 6.86 eV in the ab plane and 6.90 along c, with a root mean square of 6.87.", "The resistivity times λ is 7.02 × 10⁻¹⁶ Ω m² in the ab plane and 5.39 along c, with a harmonic mean of 6.38.", "The mean plasma frequency is 5.89 eV for the majority spin and 3.54 eV for the minority spin, which add in squares. In these sums the two spins have 0.13 and 0.89 states per eV and atom, with root-mean-square velocities of 11.1 and 2.56 × 10⁵ m/s. With one relaxation time, the current's spin polarisation is 47%, in favour of the majority spin.", "The remaining notes are on the crystal's structure and ground state.", "Another structure of this formula, a measured one (COD 9006587) in space group Im-3m, lies 168 meV per atom below the crystal."]}, "run_times": {"this_property": ["r²SCAN single point with band energies, 3 runs (2 atoms, 10,140 k-points, spin-polarised): from 34 s (bands at 222 k-points) to 39 s (bands at 560 k-points) on 4 vCPUs (Intel Xeon), summing to 1.8 min.", "BoltzTraP2, band interpolation and Boltzmann transport, 2 runs (2 atoms, 6 bands): 13 s (222 irreducible k-points) and 15 s (560 irreducible k-points) on 4 vCPUs (AMD EPYC).", "Together these used 9.0 vCPU-minutes."]}}